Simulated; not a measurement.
{"formula": "Ce3GaBr3", "space_group": "Pm-3m", "property": "electric field gradients and quadrupole couplings", "method": {"name": "r²SCAN+rVV10", "program": "dft", "known_error": "In our tests on 74 crystals, none a known magnet or with a U, 83 quadrupole couplings lay typically 10% from the measured ones, but small ones can be far off, and in four salts with nearly degenerate d orbitals Fe's Mössbauer splittings were mostly 1.6 to 3 times too large."}, "notes": ["The gradients are for atoms at rest. Vzz is the tensor's principal value of largest size. A coupling is the size of eQVzz/h, for the isotope's tabulated quadrupole moment Q (Stone, IAEA, INDC(NDS)-0833, 2021).", "Spin–orbit coupling is left out, which can move the gradients at and beside Ce. In our tests it moved some heavy elements' by next to nothing, and Bi's in Bi₂Se₃ by over half.", "The gradients are those of the magnetic state, whose order, uneven filling of the orbitals or slight distortion can give a site a gradient or an asymmetry that the structure's symmetry forbids. Where it makes a site's atoms differ, the largest is given. An NQR line leaves out the hyperfine field of that order, which would split it.", "The remaining notes are on the crystal's structure and ground state.", "r²SCAN leaves the 4f electron of trivalent Ce at the Fermi level, which can make an insulator a metal. A partly filled 4f shell has several states in r²SCAN, and a calculation can end in one that is up to 0.1 eV per atom above the lowest.", "Without a U, r²SCAN+rVV10 can turn an insulating oxide or halide with moments into a metal.", "r²SCAN+rVV10 can give a metal moments that are too large, or that the real one lacks, and can choose the wrong order."], "caution": "Some of these results are doubtful; see the notes after them.", "structure": {"cell": {"a": 6.044}, "sites": [["Ce", "3c", 0, 0.5, 0.5], ["Ga", "1b", 0.5, 0.5, 0.5], ["Br", "3d", 0.5, 0, 0]], "relaxed_in": "r²SCAN+rVV10", "starting_structure": "a measured one from the Crystallography Open Database"}, "values": {"sites": {"Ce": {"Vzz_1e21_V_per_m2": null}, "Ga": {"Vzz_1e21_V_per_m2": -0.38, "asymmetry": 0.02, "isotope": "69Ga", "quadrupole_coupling_size_MHz": 1.58, "highest_NQR_line_MHz": 0.791}, "Br": {"Vzz_1e21_V_per_m2": -6.54, "asymmetry": 0.09, "Vzz_axis": "along ⟨100⟩", "isotope": "79Br", "quadrupole_coupling_size_MHz": 48.8, "highest_NQR_line_MHz": 24.5}}}, "ground_state": {"method": "r²SCAN+rVV10", "program": "dft", "energy_above_hull_meV_per_atom": 0, "magnetic_order": "antiferromagnetic", "kind_of_order_is_decided_in_this_method": false}, "notes_on_the_results": {"notes": ["In 10²¹ V/m², Vzz comes out as −16.9 (asymmetry 0.01) at Ce. That isn't given as a value, since the f shell may be partly filled, and this calculation can't be relied on for which of its orbitals are filled.", "Among the atoms of Br, Vzz lies along 3 different directions.", "At Ga, a coarser mesh of k-points may change the gradient by up to a quarter, or by 0.04 × 10²¹ V/m² where it is small.", "The remaining notes are on the crystal's structure and ground state.", "The magnetic order is undecided, since the lowest states are too close to rank with confidence."]}, "run_times": {"this_property": ["r²SCAN+rVV10 single point with electric field gradients, with its SCF unconverged, 5 runs (14 atoms, spin-polarised): from 13 min (6×6×6 k-mesh) to 32 min (432 k-points) on 16 vCPUs (AMD EPYC), summing to 1.8 h.", "r²SCAN+rVV10 single point with electric field gradients, 2 runs (14 atoms, spin-polarised): 1.7 h (6×6×6 k-mesh) and 2.8 h (432 k-points) on 32 vCPUs.", "r²SCAN+rVV10 single point with electric field gradients (14 atoms, 6×6×6 k-mesh, spin-polarised): 45 min on 16 vCPUs (AMD EPYC).", "r²SCAN+rVV10 single point, with its SCF unconverged (14 atoms, 6×6×6 k-mesh, spin-polarised): 13 min on 16 vCPUs (AMD EPYC).", "r²SCAN+rVV10 single point (14 atoms, 6×6×6 k-mesh, spin-polarised): 87 min on 32 vCPUs (AMD EPYC).", "Together these used 234 vCPU-hours."]}}